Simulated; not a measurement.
{"formula": "Fe3Pd5", "space_group": "P4/mmm", "property": "relaxed structure and formation energy", "method": {"name": "r²SCAN", "program": "dft", "known_error": "On magnetic metals in our tests, it missed measured formation enthalpies by 0.08 eV per atom and volumes by 2% on average. Its competing phases and elements may have used any of our builds. Put on one zero, their energies agreed within 0.13 meV per atom in nine of ten, but about one magnetic run in fifty ended in another state."}, "notes": ["A learned potential took the relaxation's first steps, and DFT finished it. No distortion of lower symmetry was looked for, except any that an order of spins or orbitals brings, so the crystal may be unstable against one.", "The hull is built from a list of measured and predicted phases of these elements, in the same method. Most of those were relaxed by a learned potential and then loosely by DFT, which in a few left the potential's cell as it was.", "In our tests the cohesive energies of 22 transition metals missed by 0.4 eV per atom on average, and a compound carries its elements' errors in proportion.", "The states at the Fermi level are averaged over about 0.1 eV.", "A label such as Fe1 counts that element's sites, in the structure's order.", "The formation energy is relative to ferromagnetic bcc Fe and fcc Pd (ferromagnetic in r²SCAN, unlike the real metal; the moments lower that metal by about 10 meV per Pd atom).", "r²SCAN puts the magnetic metals Cr, Fe and Co too low in energy beside many of their compounds, so one that has been made can seem unstable, most of all where that element is among its competing phases. In our tests, the formation energies of CoSb, Co₂P, Zr₂Co, HfCo₂, FeGe, FeSi and Cr₃Si lay about 0.1 to 0.2 eV per atom above measured ones, but those of Pt's alloys with Cr or Fe (CrPt₃, FePt, FePt₃ and Fe₃Pt) lay about as far below.", "r²SCAN can give a metal moments that are too large, or that the real one lacks, and can choose the wrong order."], "structure": {"cell": {"a": 2.732, "c": 15.044}, "sites": [["Fe", "1a", 0, 0, 0], ["Fe", "2h", 0.5, 0.5, 0.377], ["Pd", "1b", 0, 0, 0.5], ["Pd", "2g", 0, 0, 0.2574], ["Pd", "2h", 0.5, 0.5, 0.1193]], "relaxed_in": "r²SCAN", "before_relaxation": {"source": "a calculated one from the Alexandria database", "space_group": "P4/mmm", "cell": {"a": 2.742, "c": 15.193}, "sites": [["Fe", "1a", 0, 0, 0], ["Fe", "2h", 0.5, 0.5, 0.3775], ["Pd", "1b", 0, 0, 0.5], ["Pd", "2g", 0, 0, 0.2577], ["Pd", "2h", 0.5, 0.5, 0.1194]]}}, "values": {"formation_energy_eV_per_atom": -0.148, "energy_above_hull_meV_per_atom": 3, "cohesive_energy_eV_per_atom": 4.46, "band_gap_eV": 0.0, "states_at_fermi_level_per_eV_per_atom": 0.59, "unenhanced_sommerfeld_coefficient_mJ_per_K2_per_mol_of_atoms": 1.38, "density_g_per_cm3": 10.35, "volume_Å3_per_atom": 14.03, "magnetic_order": "ferromagnetic", "kind_of_order_is_decided_in_this_method": true, "net_moment_μB_per_formula_unit": 11.25, "dimensions_of_bonding": 3, "is_polar": false, "nearest_neighbours_Å": {"Fe–Pd": 2.64}, "neighbours": {"Fe1": "8 Pd at 2.64 Å and 4 Fe at 2.73 Å [cuboctahedron]", "Fe2": "8 Pd (4 at 2.64 and 4 at 2.68 Å) and 4 Fe at 2.73 Å [cuboctahedron]", "Pd1": "8 Fe at 2.68 Å and 4 Pd at 2.73 Å [cuboctahedron]", "Pd2": "4 Fe at 2.64 Å and 8 Pd (4 at 2.73 and 4 at 2.84 Å) [cuboctahedron]", "Pd3": "4 Fe at 2.64 Å and 8 Pd (4 at 2.73 and 4 at 2.84 Å) [cuboctahedron]"}, "lowest_mixture_of_other_formulas": [{"formula": "FePd2", "space_group": "I4/mmm", "share_of_atoms": 0.9, "formation_energy_eV_per_atom": -0.161, "structure_is_from": "Alexandria"}, {"formula": "Fe3Pd", "space_group": "P4/nmm", "share_of_atoms": 0.1, "formation_energy_eV_per_atom": -0.07, "structure_is_from": "our own calculations"}], "energy_above_that_mixture_meV_per_atom": 3}, "notes_on_the_results": {"notes": ["Another structure of this formula, one built by analogy with a form of Mn₃Pd₅, in space group Cmmm, lies 15 meV per atom above the crystal.", "The relaxed crystal is itself among the listed phases, one from Alexandria."]}, "run_times": {"relaxation_and_ground_state": ["The learned potential PET-OMat, first guess at the structure, which DFT may not use (8 atoms): 11 s on 4 vCPUs (Intel Xeon).", "r²SCAN single point, 14 runs: from 6 s (8 atoms, 72 k-points, spin-polarised) to 35 s (16 atoms, 196 k-points, spin-polarised, light settings) on 4 vCPUs (AMD EPYC), summing to 3.9 min.", "r²SCAN single point, 4 runs (spin-polarised): from 16 s (16 atoms, 200 k-points, light settings) to 59 s (32 atoms, 200 k-points, light settings) on 16 vCPUs (AMD EPYC), summing to 2.0 min.", "r²SCAN relaxation, 4 runs (spin-polarised): from 8 s (8 atoms, 392 k-points, 5 steps) to 23 s (16 atoms, 196 k-points, 7 steps) on 16 vCPUs (AMD EPYC), summing to 67 s.", "r²SCAN single point (16 atoms, 196 k-points, spin-polarised, light settings): 30 s on 16 vCPUs (AMD EPYC).", "r²SCAN single point with band energies (8 atoms, 784 k-points, bands at 198 k-points, spin-polarised): 19 s on 16 vCPUs (AMD EPYC).", "Together these used 79 vCPU-minutes."]}}